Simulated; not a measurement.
{"formula": "YbCuSb2", "space_group": "P4/nmm", "property": "plasma frequency and Fermi velocity", "method": {"name": "r²SCAN", "program": "The DFT code and BoltzTraP2 26.3.1", "known_error": "In our tests on 28 metals, its plasma frequencies missed the measured ones by 13% in the median and were mostly too high, most of all in the magnets Fe and FeSn, at 1.7 and 2.6 times the measured."}, "notes": ["BoltzTraP2 interpolated the bands from 12989 irreducible k-points. The sums over the Fermi surface are at 300 K, without spin–orbit coupling. The plasma frequency is Drude's, unscreened. All electrons are taken to have one mean free path λ, which isn't calculated. Correlations that make electrons heavier are left out.", "The remaining notes are on the crystal's structure and ground state.", "r²SCAN binds trivalent Yb too weakly, by about 0.6 eV for each Yb atom beyond its usual error, and divalent YbCl₂ by 0.4, in our tests against measurement. It also puts Yb's filled 4f levels too high, which narrows the gap of a compound of divalent Yb or closes it."], "caution": "Some of these results are doubtful; see the notes after them.", "values": {"plasma_frequency_eV": 3.94, "rms_fermi_velocity_1e5_m_per_s": 4.86, "resistivity_times_mean_free_path_1e-16_ohm_m2": 16.6, "lowest_plasma_frequency_eV": 2.55, "highest_plasma_frequency_eV": 4.48, "resistivity_times_mean_free_path_along_best_axis_1e-16_ohm_m2": 13.3, "resistivity_times_mean_free_path_along_worst_axis_1e-16_ohm_m2": 32.2}, "structure": {"origin_choice": 2, "cell": {"a": 4.324, "c": 9.747}, "sites": [["Yb", "2c", 0.25, 0.25, 0.2443], ["Cu", "2a", 0.75, 0.25, 0], ["Sb", "2b", 0.75, 0.25, 0.5], ["Sb", "2c", 0.25, 0.25, 0.8475]], "relaxed_in": "r²SCAN", "starting_structure": "a calculated one from the Materials Project"}, "ground_state": {"method": "r²SCAN", "program": "dft", "energy_above_hull_meV_per_atom": 0, "magnetic_order": "none"}, "notes_on_the_results": {"notes": ["The plasma frequency is 4.48 eV in the ab plane and 2.55 along c, with a root mean square of 3.94. On their own k-mesh, these sums have 0.57 states per eV and atom at the Fermi level.", "The resistivity times λ is 13.3 × 10⁻¹⁶ Ω m² in the ab plane and 32.2 along c, with a harmonic mean of 16.6.", "These figures aren't quite converged: between the two densest k-meshes that were used, the lowest, the middle and the highest plasma frequency differ by 0.00, 0.16 and 0.16 eV, and their root mean square by 3%.", "The remaining notes are on the crystal's structure and ground state.", "Spin–orbit coupling takes the ground state's density of states at the Fermi level from 0.60 to 1.05 per eV per atom. So large a change may come from a sharp peak, and is then unreliable."]}, "run_times": {"this_property": ["r²SCAN single point with band energies, 2 runs (8 atoms, 256 k-points): 26 s (bands at 50 k-points) and 36 s (bands at 126 k-points) on 4 vCPUs (AMD EPYC).", "r²SCAN single point with band energies, 27 runs (8 atoms, 256 k-points): from 17 s (bands at 320 k-points) to 50 s (bands at 1,082 k-points) on 16 vCPUs (AMD EPYC), summing to 16 min.", "BoltzTraP2, band interpolation and Boltzmann transport, 5 runs (8 atoms, 17 bands): from 10 s (50 irreducible k-points) to 44 s (1,771 irreducible k-points) on 4 vCPUs (AMD EPYC), summing to 99 s.", "BoltzTraP2, band interpolation and Boltzmann transport, 2 runs (8 atoms, 17 bands): 2.3 min (4,807 irreducible k-points) and 16 min (12,989 irreducible k-points) on 32 vCPUs.", "Together these used 14 vCPU-hours."]}}